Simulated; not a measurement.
{"formula": "Ti3Ir2Zn2", "space_group": "Cmmm", "property": "magnetic ground state among collinear orders", "method": {"name": "r²SCAN", "program": "dft", "known_error": "On metals with no moment on V to Ni or in an f shell in our tests, it told rightly whether a magnet has a net moment or is an antiferromagnet in 4 of 7, gave moments to 7 of 18 that have no magnetic order, and made weak magnets' moments several times too large. Its competing phases and elements may have used any of our builds. Put on one zero, their energies agreed within 0.13 meV per atom in nine of ten, but about one magnetic run in fifty ended in another state."}, "notes": ["The moments are spins alone, and a site's is that within a sphere whose radius is about 0.4 of its atom's shortest bond.", "A label such as Ti1 counts that element's sites, in the structure's order.", "The values with spin–orbit coupling rest on a further run, with no atom moved and the spins started along c. All the others leave it out.", "r²SCAN can give a metal moments that are too large, or that the real one lacks, and can choose the wrong order."], "caution": "Some of these results are doubtful; see the notes after them.", "structure": {"cell": {"a": 3.845, "b": 18.792, "c": 2.881}, "sites": [["Ti", "2a", 0, 0, 0], ["Ti", "4i", 0, 0.1438, 0], ["Ir", "4j", 0, 0.4247, 0.5], ["Zn", "4j", 0, 0.286, 0.5]], "relaxed_in": "r²SCAN", "starting_structure": "a calculated one from the Alexandria database"}, "values": {"magnetic_order": "antiferromagnetic", "kind_of_order_is_decided_in_this_method": true, "net_moment_μB_per_formula_unit": 0.0, "site_moments_μB": {"Ti1": [0.53, -0.53], "Ti2": [0.35, -0.35]}, "with_spin_orbit": {"sizes_of_spin_moments_μB": {"Ti": {"from": 0.33, "to": 0.52}}}, "without_it_on_the_same_k_points": {"sizes_of_spin_moments_μB": {"Ti": {"from": 0.35, "to": 0.53}}}, "list_of_orders": [{"order": "the ground state's order (spins opposed in none of the Ti1–Ti1 pairs at 2.88 Å, all at 3.84 Å and half of the Ti2–Ti2 pairs at 4.42 Å)", "energy_meV_per_magnetic_atom": -10.9}, {"order": "spins opposed in all of the Ti1–Ti1 pairs at 2.88 Å, none at 3.84 Å and all of the Ti2–Ti2 pairs at 4.42 Å (0.3 μB on Ti)", "energy_meV_per_magnetic_atom": -2.2}, {"order": "spins opposed in none of the Ti1–Ti1 pairs at 2.88 Å, none at 3.84 Å and all of the Ti2–Ti2 pairs at 4.42 Å", "energy_meV_per_magnetic_atom": -0.2}, {"order": "parallel spins", "energy_meV_per_magnetic_atom": 0}]}, "ground_state": {"method": "r²SCAN", "program": "dft", "energy_above_hull_meV_per_atom": 96}, "notes_on_the_results": {"notes": ["By their coarse meshes of k-points, the list's energies can be several meV off.", "Spins are parallel out to 2.88 Å, and opposed in all of the Ti1–Ti1 pairs at 3.85 Å and in all of the Ti2–Ti2 pairs at 3.85 Å.", "This is the lowest state found from 13 collinear starts. The list's distances and energies, per Ti, are from rougher runs with fewer k-points, on the structure relaxed from parallel spins. With the two compared states relaxed and with the full k-points, this state lies 9.6 meV per Ti below parallel spins. The list leaves out further states, from +1.1 up."]}}